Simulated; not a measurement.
{"formula": "Pd4CuAgAu2", "space_group": "P4/mmm", "property": "Bader charges", "method": {"name": "r²SCAN, with Bader's analysis of the density", "program": "our DFT code", "known_error": "In our tests on over 100 crystals, our DFT code's and VASP's mean charges of an element differed by 0.01 e in the median, and by about 0.3 e at most, in perchlorates, where our DFT code's match a calculation with all the electrons."}, "notes": ["A Bader charge is not an oxidation state: in a salt it's usually smaller, and in an alloy it also counts how the atoms share the space.", "Our own script averages the atoms' charges, and gives any maximum of the density on a bond between two like atoms of a non-metal or metalloid to those atoms.", "Electrons between the atoms, as in an electride, count as an atom's unless the density has a maximum there.", "The values leave out spin–orbit coupling."], "caution": "The crystal's structure or ground state is in some doubt; see the notes after the results.", "values": {"mean_charges_e": {"Pd": -0.04, "Cu": 0.37, "Ag": 0.22, "Au": -0.21}, "mean_basin_volumes_Å3": {"Pd": 15.5, "Cu": 11.4, "Ag": 14.8, "Au": 17.6}}, "structure": {"cell": {"a": 3.968, "c": 7.847}, "sites": [["Pd", "4i", 0, 0.5, 0.2414], ["Cu", "1a", 0, 0, 0], ["Ag", "1d", 0.5, 0.5, 0.5], ["Au", "1b", 0, 0, 0.5], ["Au", "1c", 0.5, 0.5, 0]], "relaxed_in": "r²SCAN", "starting_structure": "a calculated one from the Alexandria database"}, "ground_state": {"method": "r²SCAN", "program": "our DFT code", "energy_above_hull_meV_per_atom": 21, "magnetic_order": "none"}, "notes_on_the_results": {"notes": ["The remaining notes are on the crystal's structure and ground state.", "The crystal's relaxation moved far from the starting structure."]}, "run_times": {"this_property": ["Our DFT code, r²SCAN single point with Bader charges (8 atoms, 810 k-points): 29 s on 4 vCPUs (AMD EPYC)."]}}